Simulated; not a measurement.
{"material": "amorphous SiO₂/largely crystalline HfO₂ with an oxide layer of Ca", "family": "dipole layers between amorphous silica and largely crystalline hafnia", "design": {"dopant": "Ca", "codopant": null, "share": 50}, "added_cations_1e14_per_cm2": {"Ca": 7.26}, "method": "Learned potentials made this structure. NEP89 quenched the two films, and PET-MAD relaxed them, and then, with every mass set to 25 u, melted the middle of the stack at 5000 K, held it at 3200 K for 4.5 ps, cooled it to 1400 K in 9 ps and then to 100 K, and relaxed it. r²SCAN at 500 eV (PAW, Γ point, dipole correction) then relaxed it for up to 12 steps, towards 0.12 eV/Å. Atoms tagged 0 stayed where the potentials put them, and those tagged 2 moved as one body. The undoped stacks' and crystalline oxides' values were calculated beforehand in the DFT code, with the same PAW files. A threshold shift is the vacuum step of a blank, which is the same stack with a layer of HfO₂, less this stack's.", "check_against_measurements": "This method missed its check: for six elements, differences between mean shifts were 0.32 V off, where 0.25 was allowed and predicting no change gives 0.44. That supports a large change's direction, and not its size. The other quantities are unchecked. No measured shift was compared for Ca.", "limits": "There is no silicon channel, gate metal or fixed charge, and the layer was put at the interface by hand. The potentials have no explicit long-range electrostatics. PET-MAD's energies favour large dipoles more than r²SCAN's do, so it probably exaggerates differences between layers. The slab's free faces can set its gap. The melt's height is fixed by an assumed volume for each oxide, which the added thickness mostly repeats.", "note": "This is one small glass. Its step scatters from glass to glass by 0.6 to 1.2 V, depending on the layer, so only the mean of many is a prediction. A state's shares are as the DFT code divides it among the atoms, and another division would give other shares.", "zero_of_the_shifts": "The blank only adds HfO₂ to HfO₂, which should shift nothing, yet its vacuum step lies 0.26 ± 0.05 V from that of the stack with no layer, for an unknown cause. So the zero of these shifts is unsure by about that much, and those from the blank were mostly more negative than the measured ones.", "threshold_shift_of_all_cells_V": {"mean": -0.842, "standard_error": 0.079, "cells": 128, "mean_from_the_stack_with_no_layer": -0.578}, "r2SCAN": {"vacuum_step_hafnia_less_silica_eV": -1.06, "slab_gap_eV": 3.94, "highest_filled_state_shares": {"Si": 0.0, "O": 0.94, "Hf": 0.04, "Ca": 0.02}, "lowest_empty_state_shares": {"Si": 0.0, "O": 0.39, "Hf": 0.61, "Ca": 0.0}, "threshold_shift_V": -0.792, "largest_force_left_eV_per_angstrom": 0.099, "dopants": {"Ca": {"effective_coordination_number": 4.63, "oxygen_bond_angstrom": 2.349, "share_of_its_oxygens_on_Si": 0.6, "share_of_its_oxygens_on_Hf": 0.48}}, "Si_O_Si_bridges": 42, "oxygens_on_one_Si": 12, "O_O_bonds": 0}, "structure_from_the_learned_potentials": {"cell_angstrom": [10.5, 10.5, 29.0], "elements": "Si Si Si O O O O O Si O O O O O O O O O Si O Si O O O Si O O O O O Si O Si O O Si Si O Si Si Si O O O Si O O O Si O O Si O Si Si O O O O O O O O Si O O O Si Si O Si Si Hf O O Hf Hf O Hf O O O O O O Hf O Hf O Hf Hf O O Hf Hf O O O O Hf O O Hf O O O O Hf Hf Hf O Hf O O O O O Hf O O O O O Hf O Hf Hf O Hf O O O Hf O Hf O O O O O Hf O O O O Ca Ca O O Ca Ca Ca O O O O O Ca Ca Ca", "tags": "1010001100100101101101001010101101011000111101100110110100011001010110001221222122211212222212121222111211211122111121211121212211112222212111211111111111111111", "positions_angstrom": [[4.875, 6.634, 11.256], [5.356, 6.507, 6.079], [5.473, 1.69, 9.425], [4.18, 5.397, 5.918], [1.628, 4.806, 5.847], [1.114, 8.47, 8.013], [4.895, 2.842, 10.434], [5.395, 5.861, 14.652], [8.049, 5.33, 6.291], [6.78, 2.412, 8.744], [1.616, 1.631, 13.44], [6.089, 2.103, 6.227], [2.906, 4.525, 8.142], [3.901, 1.516, 12.423], [0.042, 10.028, 6.214], [9.067, 1.921, 13.054], [4.96, 3.882, 13.039], [6.75, 5.894, 5.486], [2.941, 5.596, 9.363], [6.205, 5.946, 11.952], [1.043, 8.726, 6.421], [5.374, 7.722, 10.105], [2.514, 9.02, 5.862], [9.442, 9.755, 8.547], [0.651, 1.754, 9.735], [4.476, 9.098, 7.765], [3.918, 7.139, 12.416], [7.927, 3.803, 6.799], [2.37, 9.848, 12.434], [8.487, 1.21, 6.996], [0.371, 4.571, 10.545], [1.908, 1.238, 10.647], [0.017, 8.71, 9.171], [0.159, 4.343, 12.103], [3.513, 2.834, 6.205], [2.39, 0.972, 12.215], [9.337, 0.725, 12.039], [0.571, 7.324, 5.761], [4.574, 1.642, 6.578], [4.758, 7.742, 8.599], [5.008, 2.589, 12.04], [9.82, 1.438, 10.619], [5.794, 0.359, 10.289], [6.462, 1.88, 12.243], [0.358, 5.767, 6.2], [0.862, 3.339, 9.653], [0.764, 9.184, 10.487], [5.62, 6.753, 7.662], [9.351, 6.058, 8.725], [1.553, 5.677, 10.259], [9.339, 4.941, 9.931], [4.083, 9.208, 6.184], [4.103, 5.386, 10.476], [0.608, 5.339, 16.17], [9.804, 0.37, 7.418], [9.621, 7.417, 9.513], [4.896, 7.964, 5.46], [0.142, 5.61, 7.82], [4.504, 1.344, 8.183], [8.024, 10.391, 11.609], [7.535, 4.572, 13.704], [0.369, 1.413, 8.123], [4.37, 0.25, 5.761], [6.069, 5.156, 13.394], [9.456, 5.36, 5.464], [0.779, 7.672, 12.751], [3.315, 7.041, 8.766], [0.94, 9.08, 12.116], [6.455, 0.218, 11.814], [8.207, 6.273, 7.611], [3.06, 4.377, 6.519], [7.349, 2.369, 7.208], [6.399, 7.985, 17.589], [9.913, 5.21, 23.484], [6.416, 8.017, 23.539], [8.224, 10.215, 19.381], [1.166, 9.168, 23.108], [9.915, 10.46, 23.485], [8.163, 3.917, 23.113], [9.992, 6.54, 16.186], [1.165, 7.698, 21.718], [1.163, 5.174, 21.526], [2.913, 5.21, 23.479], [3.293, 4.02, 18.921], [6.596, 8.569, 15.773], [2.915, 1.334, 22.009], [1.223, 0.764, 17.833], [8.166, 9.167, 23.112], [6.411, 2.767, 23.54], [6.414, 1.331, 22.015], [1.164, 3.918, 23.108], [8.162, 2.446, 21.726], [8.437, 3.491, 18.318], [2.915, 6.584, 22.01], [7.934, 5.101, 19.41], [4.673, 10.423, 21.527], [6.486, 9.124, 19.352], [2.915, 8.02, 23.535], [4.67, 5.174, 21.528], [4.665, 3.918, 23.11], [6.15, 3.993, 19.332], [2.884, 6.361, 19.901], [1.115, 10.008, 19.421], [8.165, 7.697, 21.724], [5.794, 9.806, 12.896], [2.918, 8.714, 15.738], [8.164, 5.171, 21.529], [3.047, 8.015, 17.521], [9.806, 7.517, 18.017], [2.731, 2.203, 18.168], [4.667, 7.698, 21.721], [9.912, 1.332, 22.012], [1.028, 8.51, 17.849], [0.892, 3.217, 18.704], [8.441, 8.92, 17.612], [6.409, 6.43, 19.95], [8.164, 10.422, 21.53], [6.512, 2.408, 18.116], [6.414, 5.208, 23.487], [9.872, 1.046, 19.708], [7.834, 6.33, 17.816], [1.594, 5.071, 14.924], [1.163, 10.423, 21.526], [9.942, 2.111, 17.654], [9.918, 8.02, 23.536], [4.71, 10.31, 19.368], [4.668, 9.168, 23.11], [1.162, 2.447, 21.718], [1.41, 5.003, 19.369], [4.686, 1.424, 18.097], [6.512, 1.106, 19.908], [9.954, 6.004, 19.576], [6.416, 6.582, 22.013], [4.665, 2.448, 21.72], [9.914, 6.583, 22.011], [6.415, 10.458, 23.488], [2.916, 10.46, 23.478], [8.015, 1.009, 17.696], [2.912, 2.77, 23.534], [4.711, 9.195, 17.64], [4.677, 5.437, 19.394], [2.872, 1.053, 19.924], [9.915, 2.77, 23.537], [9.853, 8.912, 19.712], [2.77, 2.364, 16.226], [1.972, 5.974, 12.85], [8.194, 10.26, 15.681], [10.181, 3.964, 16.338], [4.681, 6.594, 17.713], [8.3, 3.617, 11.845], [7.874, 4.872, 15.959], [4.796, 8.338, 14.234], [10.321, 10.131, 12.709], [1.506, 5.81, 17.515], [6.153, 3.365, 16.448], [2.958, 9.106, 19.358], [10.029, 1.23, 15.871], [1.732, 0.349, 15.464], [0.171, 3.002, 14.226], [4.155, 3.978, 15.463]]}, "structure_after_r2SCAN": {"cell_angstrom": [10.5, 10.5, 29.0], "elements": "Si Si Si O O O O O Si O O O O O O O O O Si O Si O O O Si O O O O O Si O Si O O Si Si O Si Si Si O O O Si O O O Si O O Si O Si Si O O O O O O O O Si O O O Si Si O Si Si Hf O O Hf Hf O Hf O O O O O O Hf O Hf O Hf Hf O O Hf Hf O O O O Hf O O Hf O O O O Hf Hf Hf O Hf O O O O O Hf O O O O O Hf O Hf Hf O Hf O O O Hf O Hf O O O O O Hf O O O O Ca Ca O O Ca Ca Ca O O O O O Ca Ca Ca", "tags": "1010001100100101101101001010101101011000111101100110110100011001010110001221222122211212222212121222111211211122111121211121212211112222212111211111111111111111", "positions_angstrom": [[4.89, 6.655, 11.211], [5.356, 6.507, 6.079], [5.459, 1.713, 9.417], [4.18, 5.397, 5.918], [1.628, 4.806, 5.847], [1.114, 8.47, 8.013], [4.865, 2.867, 10.404], [5.497, 5.985, 14.527], [8.049, 5.33, 6.291], [6.78, 2.412, 8.744], [1.521, 1.687, 13.233], [6.089, 2.103, 6.227], [2.906, 4.525, 8.142], [3.889, 1.546, 12.394], [0.042, 10.028, 6.214], [9.021, 1.932, 13.002], [4.943, 3.953, 12.973], [6.75, 5.894, 5.486], [2.94, 5.598, 9.352], [6.23, 5.959, 11.845], [1.043, 8.726, 6.421], [5.387, 7.75, 10.083], [2.514, 9.02, 5.862], [9.442, 9.755, 8.547], [0.694, 1.748, 9.706], [4.476, 9.098, 7.765], [3.932, 7.193, 12.348], [7.927, 3.803, 6.799], [2.338, 9.878, 12.409], [8.487, 1.21, 6.996], [0.358, 4.573, 10.51], [1.997, 1.21, 10.521], [0.017, 8.71, 9.171], [0.133, 4.37, 12.062], [3.513, 2.834, 6.205], [2.395, 0.989, 12.114], [9.338, 0.732, 12.011], [0.571, 7.324, 5.761], [4.574, 1.642, 6.578], [4.758, 7.742, 8.599], [4.985, 2.632, 12.016], [9.889, 1.423, 10.615], [5.768, 0.376, 10.262], [6.446, 1.929, 12.187], [0.358, 5.767, 6.2], [0.878, 3.338, 9.652], [0.741, 9.206, 10.488], [5.62, 6.753, 7.662], [9.351, 6.058, 8.725], [1.539, 5.682, 10.225], [9.322, 4.915, 9.894], [4.083, 9.208, 6.184], [4.095, 5.396, 10.467], [0.61, 5.549, 15.936], [9.804, 0.37, 7.418], [9.633, 7.408, 9.519], [4.896, 7.964, 5.46], [0.142, 5.61, 7.82], [4.504, 1.344, 8.183], [8.019, 10.439, 11.522], [7.551, 4.568, 13.564], [0.369, 1.413, 8.123], [4.37, 0.25, 5.761], [6.098, 5.188, 13.291], [9.456, 5.36, 5.464], [0.759, 7.68, 12.728], [3.315, 7.041, 8.766], [0.91, 9.093, 12.116], [6.457, 0.268, 11.764], [8.207, 6.273, 7.611], [3.06, 4.377, 6.519], [7.349, 2.369, 7.208], [6.373, 8.152, 17.366], [9.891, 5.4, 23.199], [6.395, 8.206, 23.254], [8.186, 10.406, 19.099], [1.145, 9.358, 22.823], [9.893, 10.65, 23.2], [8.142, 4.107, 22.828], [9.991, 6.74, 15.915], [1.143, 7.888, 21.433], [1.142, 5.363, 21.241], [2.892, 5.4, 23.194], [3.279, 4.234, 18.53], [6.562, 8.746, 15.57], [2.893, 1.524, 21.724], [1.213, 0.946, 17.578], [8.145, 9.357, 22.827], [6.39, 2.957, 23.255], [6.392, 1.521, 21.73], [1.142, 4.108, 22.822], [8.141, 2.636, 21.441], [8.408, 3.691, 18.04], [2.894, 6.774, 21.724], [7.912, 5.291, 19.143], [4.651, 10.613, 21.242], [6.466, 9.322, 19.101], [2.894, 8.21, 23.25], [4.648, 5.364, 21.243], [4.643, 4.107, 22.825], [6.141, 4.172, 19.1], [2.876, 6.542, 19.615], [1.082, 10.189, 19.153], [8.144, 7.887, 21.438], [5.811, 9.884, 12.868], [2.877, 8.812, 15.549], [8.142, 5.36, 21.244], [3.0, 8.142, 17.332], [9.773, 7.72, 17.753], [2.711, 2.382, 17.884], [4.646, 7.888, 21.436], [9.891, 1.521, 21.727], [0.989, 8.72, 17.59], [0.877, 3.403, 18.468], [8.412, 9.116, 17.346], [6.382, 6.628, 19.653], [8.142, 10.611, 21.245], [6.483, 2.599, 17.859], [6.392, 5.398, 23.202], [9.84, 1.247, 19.426], [7.83, 6.524, 17.557], [1.674, 5.232, 14.769], [1.141, 10.613, 21.24], [9.914, 2.3, 17.43], [9.896, 8.209, 23.25], [4.674, 10.495, 19.093], [4.647, 9.358, 22.825], [1.141, 2.636, 21.433], [1.391, 5.188, 19.101], [4.665, 1.591, 17.806], [6.488, 1.301, 19.631], [9.94, 6.195, 19.302], [6.394, 6.771, 21.728], [4.644, 2.638, 21.435], [9.892, 6.772, 21.726], [6.394, 10.648, 23.203], [2.894, 10.65, 23.193], [7.977, 1.204, 17.413], [2.891, 2.96, 23.248], [4.663, 9.326, 17.428], [4.664, 5.599, 19.116], [2.863, 1.253, 19.647], [9.893, 2.959, 23.252], [9.809, 9.1, 19.45], [2.716, 2.54, 15.953], [2.001, 6.017, 12.694], [8.146, 10.437, 15.396], [10.192, 4.178, 16.118], [4.656, 6.724, 17.42], [8.273, 3.599, 11.738], [7.874, 5.053, 15.754], [4.767, 8.421, 14.134], [10.266, 10.111, 12.721], [1.488, 6.052, 17.279], [6.089, 3.61, 16.252], [2.911, 9.289, 19.132], [10.017, 1.409, 15.668], [1.701, 0.447, 15.274], [0.167, 3.1, 14.102], [4.067, 4.301, 15.411]]}, "run_times": ["melt and quench of 2 cells with the learned potential PET-MAD, 64 runs (160 atoms): 2,224 to 5,007 s each on 4 vCPUs (AMD EPYC, Intel Xeon).", "r²SCAN relaxation, 128 runs (160 atoms): 94 to 841 s each on 16 vCPUs (AMD EPYC, Intel Xeon).", "HSE06 single point, 4 runs (160 atoms): 440 to 697 s each on 16 vCPUs (AMD EPYC, Intel Xeon)."]}